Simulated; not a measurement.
{"material": "amorphous W₇₃Ni₂₇", "nominal_atomic_percent": {"Ni": 27.0, "W": 73.0}, "how_its_cells_were_made": "The learned potential PET-MAD-S 1.6 cooled 6 melts of about 100 atoms (starting temperature 2600 to 2800 K) at 20 to 22 K/ps, with its pressure corrected to DFT's, to 45% of their starting temperature, and then to 300 K in a few ps. VASP, in r²SCAN at one k-point, without spin, then relaxed each glass's atoms and volume at 0 K. So fast a quench leaves more disorder than a real glass has, and the composition may really crystallise or unmix.", "cell": "Number 5 of 5. One cell's values scatter about the glass's.", "atoms_in_the_cell": {"Ni": 27, "W": 73}, "structure": {"method": "A learned potential's quench, relaxed in r²SCAN by VASP.", "cubic_cell_side_angstrom": 11.383, "positions_angstrom": {"Ni": [[10.55, 7.09, 1.46], [7.98, 2.89, 6.57], [7.32, 8.94, 2.86], [6.93, 6.59, 2.74], [9.01, 8.93, 8.22], [7.9, 1.84, 1.48], [9.65, 8.62, 5.85], [3.58, 7.05, 4.32], [1.75, 2.91, 5.31], [5.4, 5.91, 5.72], [8.48, 0.76, 5.83], [8.66, 8.42, 0.72], [8.84, 5.7, 9.38], [1.2, 0.45, 5.63], [7.3, 3.11, 8.84], [9.8, 6.68, 7.25], [3.12, 9.49, 4.33], [3.66, 11.37, 8.45], [7.35, 10.81, 7.52], [5.73, 3.6, 6.98], [8.4, 10.62, 0.95], [11.13, 3.98, 4.0], [3.92, 5.69, 10.45], [5.77, 8.21, 4.66], [6.18, 0.22, 1.17], [8.58, 3.6, 10.82], [5.64, 6.26, 0.74]], "W": [[5.06, 9.36, 8.77], [11.34, 9.39, 0.78], [0.46, 9.38, 5.11], [7.6, 9.91, 5.2], [10.06, 7.75, 10.23], [4.92, 5.16, 3.04], [7.45, 5.43, 7.37], [3.03, 6.13, 1.51], [1.3, 7.24, 11.17], [5.05, 10.43, 6.11], [5.95, 2.15, 11.04], [9.98, 3.24, 1.51], [5.3, 10.59, 3.41], [6.1, 1.42, 5.47], [10.37, 0.6, 1.46], [6.97, 4.32, 4.5], [10.76, 5.02, 11.0], [3.51, 1.84, 6.9], [1.35, 0.24, 0.1], [2.97, 9.49, 1.29], [10.3, 11.34, 4.37], [4.74, 8.03, 2.47], [11.08, 2.19, 10.2], [4.38, 3.53, 9.01], [4.11, 7.95, 6.48], [7.86, 0.1, 3.18], [10.33, 10.77, 7.06], [2.39, 9.96, 6.99], [7.07, 7.55, 9.91], [8.05, 7.02, 4.9], [1.91, 4.48, 10.26], [4.47, 10.99, 10.85], [0.39, 5.98, 8.65], [6.2, 9.16, 0.58], [8.35, 6.06, 0.48], [0.29, 8.76, 8.23], [4.19, 8.0, 10.87], [3.34, 0.84, 4.37], [1.23, 10.71, 2.9], [10.87, 6.74, 4.33], [0.37, 4.88, 6.24], [0.97, 0.51, 8.42], [6.88, 8.16, 7.06], [2.16, 9.78, 9.87], [3.6, 1.07, 1.5], [1.38, 3.14, 8.0], [8.42, 1.09, 10.63], [9.82, 9.08, 3.08], [1.51, 7.29, 6.12], [4.28, 3.57, 5.04], [0.56, 1.81, 3.31], [1.42, 7.94, 2.83], [1.27, 2.84, 0.85], [0.64, 5.18, 1.95], [5.85, 1.16, 8.47], [2.86, 3.19, 2.85], [3.09, 5.13, 7.03], [9.15, 5.34, 2.94], [10.06, 3.86, 8.32], [5.16, 6.3, 8.33], [6.42, 4.86, 10.26], [4.29, 3.8, 0.61], [7.05, 4.09, 1.67], [2.07, 5.27, 4.2], [10.32, 10.65, 10.0], [9.23, 1.39, 8.22], [10.71, 2.18, 6.06], [2.68, 7.42, 8.71], [8.84, 2.47, 3.9], [5.67, 2.17, 2.95], [9.28, 4.7, 5.61], [2.91, 1.76, 10.08], [7.52, 10.14, 9.88]]}}, "density": {"method": "The volume that VASP's r²SCAN gave after the learned potential's quench.", "known_error": "Against 31 measured amorphous metals it was 3% high on average, and its root-mean-square error in a change was 9%.", "g_per_cm3": 16.9}, "resistivity": {"method": "Calculated by the Kubo–Greenwood formula, in r²SCAN without spin, by our plane-wave PAW DFT code, at 500 eV on a shifted 3×3×3 mesh. The formula's delta function is broadened to a half-width of 0.1 eV at 1/e of its height. The conductivity is averaged over the axes. The structure is VASP's relaxed one, with no thermal motion, so the temperature enters only by the Fermi function. Spin–orbit coupling, localisation beyond the cell, and a real sample's impurities, voids and surfaces are left out.", "known_error": "It narrowly missed our bar on 93 measured amorphous metals with under 40% of Mn, Fe and Co. It was about 10% low on average, and the root-mean-square error of the logarithm was 26% (32% among films), against 53% for one constant. By a split made afterwards, the 71 that are based on transition metals give 21% against 28%, with 83% of clearly different pairs in the right order, where our bar is 85%. All ten that measure over 300 µΩ cm came out at 0.4 to 0.7 of that. Only one of the 93 held nitrogen, and none was a boride or phosphide of an early transition metal.", "cautions": ["Some of these results are doubtful; see the notes after them."], "at_300_k_microohm_cm": 142.0, "at_other_broadenings_microohm_cm": {"0.05 eV": 156.0, "0.2 eV": 137.0, "0.4 eV": 134.0}, "notes_on_the_results": {"cautions": ["In this cell, the program found no broadening at which the conductivity is level at 300 K.", "Among the checked alloys that were calculated at 100 to 200 µΩ cm, one constant did as well as this method (22%), so a small difference from another such alloy may not be real."]}}, "density_of_states": {"method": "Our sums over the same levels, in r²SCAN without spin, by our plane-wave PAW DFT code, each broadened by exp(−x²/s²) with s = 0.15 eV, and counting both spins.", "known_error": "It wasn't checked against measurements. A measured Sommerfeld coefficient is larger than the bare one, by the electrons' coupling to vibrations and spins.", "at_the_fermi_level_per_ev_and_atom": 0.74}, "run_times": ["r²SCAN ground state and Kubo–Greenwood sums in our DFT code (100 atoms): 275 s on 16 vCPUs (AMD EPYC)."]}